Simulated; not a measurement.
{"formula": "Ba3Mg2As4", "space_group": "C2/m", "property": "surface energy and work function", "of": {"face": "(0 1 0)", "termination": "Ba3Mg2As4, with Ba3Mg2As4 at 2.28 Å beneath it as cut"}, "method": {"name": "r²SCAN+rVV10 on a slab", "program": "dft", "known_error": "In our r²SCAN tests, work functions were 0.2 eV too low on average and up to 0.7 (37 faces of 16 crystals), and five elements' mean surface energies within 21% of measurement; compounds' are untested."}, "notes": ["The surface stress is rough: in our test on one face of a metal, it went from 0.8 to 1.9 N/m with the mesh and the thickness.", "The cut breaks 13.8 Ba–As (3.33 to 3.48 Å) and 3.5 Mg–As (2.68 Å) bonds per nm², for the two new faces together.", "The slab is bare and stoichiometric. A learned potential (PET-OMat) chose its cut and starting positions, from which r²SCAN+rVV10 relaxed it. A reconstruction may have been missed, and no other thickness was tried."], "caution": "The crystal's structure or ground state is in some doubt; see the notes after the results.", "structure": {"cell": {"a": 17.124, "b": 4.563, "c": 7.296, "beta": 112.28}, "sites": [["Ba", "2a", 0, 0, 0], ["Ba", "4i", 0.1403, 0, 0.5642], ["Mg", "4i", 0.3237, 0, 0.0252], ["As", "4i", 0.207, 0, 0.1822], ["As", "4i", 0.4873, 0, 0.3204]], "relaxed_in": "r²SCAN+rVV10", "starting_structure": "a calculated one, made by putting other elements into a structure from the Materials Project or the Crystallography Open Database and relaxing it with the learned potential PET-OMat", "slab": {"atoms": 45, "thickness_A": 11.4, "surface_cell": {"a": 7.3, "b": 15.87, "gamma": 87.1}}}, "values": {"surface_energy_J_per_m2": 0.92, "work_function_eV": 3.1, "tensile_surface_stress_averaged_over_directions_N_per_m": 0.2, "outer_atoms_move_out_from_slab_middle_A": {"Ba": {"least": -0.25, "greatest": 0.09}, "Mg": -0.1, "As": {"least": -0.13, "greatest": 0.1}}}, "ground_state": {"method": "r²SCAN+rVV10", "program": "dft", "energy_above_hull_meV_per_atom": 7, "magnetic_order": "none"}, "notes_on_the_results": {"notes": ["The remaining notes are on the crystal's structure and ground state.", "The ground state's bands, in r²SCAN+rVV10, touch or overlap only slightly, and that functional can close a real gap."]}, "run_times": {"this_property": ["The learned potential PET-OMat, first guess at the structure, which DFT may not use (9 atoms): 8 s on 4 vCPUs (AMD EPYC).", "The learned potential PET-OMat, screening and relaxations of candidate slabs, 3 runs (at most 112 atoms): from 42 s (1 face) to 4.1 min (15 faces) on 16 vCPUs (AMD EPYC), summing to 5.7 min.", "r²SCAN+rVV10 relaxation in a fixed cell, 3 runs (cell with vacuum): from 60 s (45 atoms, 15 k-points, 5 steps) to 79 s (36 atoms, 20 k-points, 4 steps) on 16 vCPUs (AMD EPYC), summing to 3.4 min.", "r²SCAN+rVV10 single point, 6 runs: from 59 s (18 atoms, 360 k-points) to 81 s (36 atoms, 48 k-points, cell with vacuum) on 16 vCPUs (AMD EPYC), summing to 6.8 min.", "r²SCAN+rVV10 single point with band energies (36 atoms, 36 k-points, bands at 14 k-points, cell with vacuum): 91 s on 16 vCPUs (AMD EPYC).", "Together these used 4.6 vCPU-hours.", "These runs were for 3 cuts of its faces together."]}}